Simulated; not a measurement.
{"formula": "Ba7B4Se13", "space_group": "C2/c", "property": "orbital make-up of the electronic states", "method": {"name": "r²SCAN+rVV10, with Löwdin's projections of the states", "program": "our DFT code", "known_error": "In our tests on 61 crystals, our DFT code and VASP agreed within 0.05 eV on a centre and 1 point on a share nine times in ten, but another choice of orbitals often changes a share by 10 to 60% of itself, and typically moves a centre by 0.1 eV, or by 0.3 for an early metal's d and 0.7 for a metal's p."}, "notes": ["Our DFT code projects the states on free atoms' orbitals, made orthogonal by Löwdin's method, and our own script averages over energy, so counts and shares are approximate.", "A shell's centre is the mean energy of the middle 80% of its filled states, over all its element's atoms, and its marks are the means around their 10% and 90% points. Its count includes its share of the bonds, so a formally empty shell has one too.", "Energies are from the valence-band top, and states are counted down to −17 eV. A shell may have gaps between its marks, so its centre is a mean and needn't be a level. Weight in a distant band can pull a mark far out, and the centre too.", "The shares of the highest filled and the lowest empty state are means over any states that are degenerate with them. Those within 0.3 eV can differ, since a flatter band nearby can outweigh that state.", "The rest of the states lies in shells that aren't named, such as most elements' outer s, or in no orbital, as between the atoms. Most metals' empty p shells aren't projected on, so their neighbours' counts and shares take in part of that weight.", "The empty d shell of Ba is projected on for the shares, and not for the counts.", "The d shell of Ba is wide enough to take in part of the neighbours' states, so its weight in the filled states can be too high.", "These states are calculated without spin–orbit coupling, which would split Ba 5p and Se 4p.", "The remaining notes are on the crystal's structure and ground state.", "The gap in r²SCAN+rVV10 is typically 20 to 30% too narrow, by our tests."], "structure": {"cell": {"a": 10.5, "b": 25.007, "c": 10.506, "beta": 90.13}, "sites": [["Ba", "4e", 0, 0.0035, 0.25], ["Ba", "4e", 0, 0.5063, 0.25], ["Ba", "4e", 0, 0.8329, 0.25], ["Ba", "8f", 0.1066, 0.3282, 0.0291], ["Ba", "8f", 0.2211, 0.1739, 0.3567], ["B", "8f", 0.0996, 0.1162, 0.0683], ["B", "8f", 0.1795, 0.3879, 0.3503], ["Se", "4e", 0, 0.7055, 0.25], ["Se", "8f", 0.0502, 0.0805, 0.5008], ["Se", "8f", 0.0968, 0.1954, 0.0627], ["Se", "8f", 0.0976, 0.4255, 0.4906], ["Se", "8f", 0.1861, 0.3083, 0.346], ["Se", "8f", 0.2401, 0.0784, 0.1502], ["Se", "8f", 0.2451, 0.424, 0.2]], "relaxed_in": "r²SCAN+rVV10", "starting_structure": "a measured one from the Crystallography Open Database"}, "values": {"filled_shells": {"Ba 5p": {"electrons_per_atom": 6.0, "centre_eV": -12.19, "lower_mark_eV": -13.0, "upper_mark_eV": -11.4}, "B 2p": {"electrons_per_atom": 2.3, "centre_eV": null, "lower_mark_eV": null, "upper_mark_eV": -2.2}, "Se 4p": {"electrons_per_atom": 4.9, "centre_eV": -1.68, "lower_mark_eV": -4.5, "upper_mark_eV": -0.3}}, "shares_within_0.3_eV_of_the_valence_band_top_percent": {"Se 4p": 89, "Ba 5d": 8, "B 2p": 1, "the rest": 3}, "shares_within_0.3_eV_of_the_conduction_band_bottom_percent": {"B 2p": 40, "Ba 5d": 25, "Se 4p": 25, "the rest": 11}, "shares_of_the_highest_filled_state_percent": {"Se 4p": 90, "Ba 5d": 7, "the rest": 3}, "shares_of_the_lowest_empty_state_percent": {"B 2p": 38, "Ba 5d": 28, "Se 4p": 23, "the rest": 11}}, "ground_state": {"method": "r²SCAN+rVV10", "program": "our DFT code", "energy_above_hull_meV_per_atom": 0, "magnetic_order": "none"}, "notes_on_the_results": {"notes": ["Part of B 2p lies far down, among the s bands, which pull its lower mark down to −12.6 eV, and can pull its centre too, which comes out at −5.47 eV, so neither is given as a value.", "The highest energy at which Ba 5p holds most of the states is −11.26 eV, and the next band begins 1.05 eV above that."]}, "run_times": {"this_property": ["Our DFT code, r²SCAN+rVV10 single point with density of states, 2 runs (48 atoms, 3×3×3 k-mesh, 6×6×6 k-mesh for the density of states): 6.8 to 7.5 min each on 16 vCPUs (AMD EPYC).", "Of these, the runs added for the analysis of the shells (methods run: r²SCAN+rVV10) used 1.8 vCPU-hours.", "Of these, the runs added for the analysis of the band edges (methods run: r²SCAN+rVV10) used 2.0 vCPU-hours.", "A calculation may also rest on runs that weren't added for it."]}}